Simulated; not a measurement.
{"formula": "Sr2MgWO6", "space_group": "Fm-3m", "property": "Seebeck coefficient against doping and temperature", "of": {"carriers": "electrons"}, "method": {"name": "Boltzmann equation at a constant relaxation time, on r²SCAN's bands with spin–orbit coupling", "program": "The DFT code and BoltzTraP2 26.3.1", "known_error": "In our only tests with gaps over 1 eV in r²SCAN, on three oxides and TiCoSb, whose gaps reach 2.2 eV, it fell short of all 14 measured coefficients, typically by a third."}, "notes": ["BoltzTraP2 interpolated the bands from 59 k-points that symmetry leaves distinct, and misses further points near the edges by about 1 meV.", "Each mass is that of one parabolic band with as many electrons and the same conductivity or Seebeck coefficient.", "While one sign of carrier conducts, the coefficient depends on how the relaxation time changes with energy, and not on its length. The second set of values has scattering in proportion to the density of states, which in doped crystals missed measurements by more, nearly always falling short, and sometimes had the wrong sign.", "Doping only moves the Fermi level in the static crystal's bands, which is crude at 10²¹ per cm³. Phonon drag and polarons are left out, and whether the crystal can be so doped or so heated isn't calculated.", "The remaining notes are on the crystal's structure and ground state.", "A real form can lie above another if it is made at high pressure or temperature. DFT can also misrank two forms, as r²SCAN puts rutile above anatase, and hcp Co above bcc.", "In a wide-gap oxide of Ti, V, Nb, Ta, Mo or W, the gap in r²SCAN is typically 0 to 15% below the measured edge of absorption, by our tests."], "caution": "Some of these results are doubtful; see the notes after them.", "structure": {"cell": {"a": 7.911}, "sites": [["Sr", "8c", 0.25, 0.25, 0.25], ["Mg", "4a", 0, 0, 0], ["W", "4b", 0.5, 0.5, 0.5], ["O", "24e", 0.2581, 0, 0]], "relaxed_in": "r²SCAN", "starting_structure": "a calculated one from the Materials Project"}, "values": {"net_doping_per_cm3": [1e+18, 1e+19, 1e+20, 1e+21], "seebeck_coefficient_microvolt_per_K": {"300 K": [-716, -518, -321, -132], "600 K": [-780, -582, -384, -187], "900 K": [-811, -612, -414, -215]}, "seebeck_coefficient_with_scattering_by_density_of_states_microvolt_per_K": {"300 K": [-674, -476, -283, -116], "600 K": [-757, -558, -361, -169], "900 K": [-791, -592, -394, -197]}, "conductivity_over_relaxation_time_1e18_per_ohm_m_s": {"300 K": [0.02, 0.2, 2.0, 18], "600 K": [0.017, 0.17, 1.7, 16], "900 K": [0.015, 0.15, 1.5, 14]}, "fermi_level_above_the_conduction_band_bottom_eV": {"300 K": [-0.15, -0.09, -0.03, 0.05], "600 K": [-0.36, -0.24, -0.12, 0.02], "900 K": [-0.58, -0.4, -0.22, -0.03]}, "conductivity_mass_in_electron_masses": {"300 K": [1.4, 1.4, 1.4, 1.5], "600 K": [1.6, 1.6, 1.6, 1.7], "900 K": [1.9, 1.9, 1.9, 2.0]}, "seebeck_mass_in_electron_masses": {"300 K": [5.6, 5.6, 5.6, 5.1], "600 K": [4.6, 4.6, 4.6, 4.3], "900 K": [3.9, 3.9, 3.9, 3.6]}, "highest_power_factor_over_relaxation_time_1e10_W_per_m_K2_s": {"300 K": 34, "600 K": 57, "900 K": 66}, "doping_at_that_power_factor_per_cm3": {"300 K": 7e+20, "600 K": 1e+21, "900 K": 1e+21}, "seebeck_coefficient_at_that_power_factor_microvolt_per_K": {"300 K": -166, "600 K": -187, "900 K": -215}, "gap_of_these_bands_eV": 3.29}, "ground_state": {"method": "r²SCAN", "program": "dft", "energy_above_hull_meV_per_atom": 6, "magnetic_order": "none"}, "notes_on_the_results": {"notes": ["The bands have a gap of 3.29 eV, against a gap of 3.31 eV without spin–orbit coupling.", "Within 0.3 eV of their bottom, the conduction bands have minima at X (3 valleys) and at Γ (one valley, shared by 2 bands, 0.01 eV higher). Valleys with a barrier of under 15 meV between them count as one.", "The highest power factor is sought among the dopings of 10¹⁷ to 10²¹ per cm³ that give the coefficient the carriers' own sign, and leave the Fermi level within 0.5 eV of the gap. At 600 and 900 K it is still rising at one of those limits.", "The remaining notes are on the crystal's structure and ground state.", "The crystal lies 6 meV per atom above another structure of this formula, one from the Materials Project in space group I4/m."]}, "run_times": {"this_property": ["r²SCAN+SOC single point with band energies (10 atoms, 4×4×4 k-mesh, bands at 20 k-points): 12 s on 4 vCPUs (AMD EPYC).", "r²SCAN+SOC single point with band energies (10 atoms, 4×4×4 k-mesh, bands at 59 k-points): 10 s on 16 vCPUs (AMD EPYC).", "BoltzTraP2, band interpolation and Boltzmann transport (10 atoms, 10 bands, 59 irreducible k-points): 7 s on 4 vCPUs (AMD EPYC).", "BoltzTraP2, band interpolation and search for valleys (10 atoms, 10 bands, 59 irreducible k-points): 3 s on 4 vCPUs (AMD EPYC).", "Together these used 4.1 vCPU-minutes."]}}